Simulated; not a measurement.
{"formula": "LaPd4Cu2", "space_group": "I4/mmm", "property": "electric field gradients and quadrupole couplings", "method": {"name": "r²SCAN", "program": "our DFT code", "known_error": "In our tests on 74 crystals, 83 quadrupole couplings of various elements lay typically 10% from the measured ones, and within 25% four times in five, though small ones can be far off."}, "notes": ["The gradients are for atoms at rest. Vzz is the tensor's principal value of largest size. A coupling is the size of eQVzz/h, for the isotope's tabulated quadrupole moment Q (Stone, IAEA, INDC(NDS)-0833, 2021).", "The gradient at Pd is what is left of large parts that cancel. In our repeats of gradients over 0.3 × 10²¹ V/m² that passed our other checks, our DFT code's and VASP's sizes differed by over a quarter at 3 of 36 sites of Pd and 12 of 55 of Pt."], "caution": "Some of these results are doubtful; see the notes after them.", "values": {"sites": {"La": {"Vzz_1e21_V_per_m2": -5.59, "asymmetry": 0.0, "isotope": "139La", "quadrupole_coupling_size_MHz": 27.9, "highest_NQR_line_MHz": 5.97}, "Pd": {"Vzz_1e21_V_per_m2": 10.6, "asymmetry": 0.24, "isotope": "105Pd", "quadrupole_coupling_size_MHz": 170, "highest_NQR_line_MHz": 50.3}, "Cu": {"Vzz_1e21_V_per_m2": -0.2, "asymmetry": 0.01, "Vzz_axis": "along c (towards a neighbouring Cu)", "isotope": "63Cu", "quadrupole_coupling_size_MHz": 1.06, "highest_NQR_line_MHz": 0.532}}}, "structure": {"cell": {"a": 6.652, "c": 5.235}, "sites": [["La", "2a", 0, 0, 0], ["Pd", "8h", 0.2972, 0.2972, 0], ["Cu", "4d", 0, 0.5, 0.25]], "relaxed_in": "r²SCAN", "starting_structure": "a calculated one from the Alexandria database"}, "ground_state": {"method": "r²SCAN", "program": "our DFT code", "energy_above_hull_meV_per_atom": 75, "magnetic_order": "none"}, "notes_on_the_results": {"notes": ["By Löwdin's projections, Cu's d orbitals hold 9.76 electrons, and dxy + dx²−y² − (dxz + dyz)/2 − dz² is 0.00, with z along the axis of Vzz. These counts move charge from anions to cations, so they compare only between sites with like neighbours, and to about 0.03 electron. A positive imbalance makes Vzz more positive, but uneven p orbitals, which aren't counted, often outweigh it.", "At La and Pd, a coarser mesh of k-points may change the gradient by up to a quarter, or by 0.04 × 10²¹ V/m² where it is small.", "The remaining notes are on the crystal's structure and ground state.", "The crystal's relaxation began in space group Immm with 7 atoms in the primitive cell, and ended within 0.03 Å of the higher symmetry of space group I4/mmm."]}, "run_times": {"this_property": ["Our DFT code, r²SCAN single point with electric field gradients, 2 runs (7 atoms): 21 s (1,600 k-points) and 54 s (4,000 k-points) on 16 vCPUs (Intel Xeon).", "Our DFT code, r²SCAN single point (7 atoms, 768 k-points): 51 s on 4 vCPUs (Intel Xeon).", "Together these used 23 vCPU-minutes."]}}